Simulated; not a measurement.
{"formula": "Ca2Al3Si4", "space_group": "Cmc2_1", "property": "electric field gradients and quadrupole couplings", "method": {"name": "r²SCAN", "program": "dft", "known_error": "In our tests on 74 crystals, 83 quadrupole couplings of various elements lay typically 10% from the measured ones, and within 25% four times in five, though small ones can be far off."}, "notes": ["The gradients are for atoms at rest. Vzz is the tensor's principal value of largest size. A coupling is the size of eQVzz/h, for the isotope's tabulated quadrupole moment Q (Stone, IAEA, INDC(NDS)-0833, 2021). A site's number counts its element's sites in the structure's order."], "caution": "Some of these results are doubtful; see the notes after them.", "values": {"sites": {"Ca1": {"Vzz_1e21_V_per_m2": 0.55, "asymmetry": 0.71, "isotope": "43Ca", "quadrupole_coupling_size_MHz": 0.547, "highest_NQR_line_MHz": 0.111}, "Ca2": {"Vzz_1e21_V_per_m2": 0.42, "asymmetry": 0.92, "isotope": "43Ca", "quadrupole_coupling_size_MHz": 0.418, "highest_NQR_line_MHz": 0.081}, "Al1": {"Vzz_1e21_V_per_m2": -1.56, "asymmetry": 0.04, "Vzz_axis": "at 79° to its shortest bond (to Si)", "isotope": "27Al", "quadrupole_coupling_size_MHz": 5.51, "highest_NQR_line_MHz": 1.65}, "Al2": {"Vzz_1e21_V_per_m2": -0.32, "asymmetry": 0.02, "Vzz_axis": "at 56° to its shortest bond (to Si)", "isotope": "27Al", "quadrupole_coupling_size_MHz": 1.13, "highest_NQR_line_MHz": 0.34}, "Al3": {"Vzz_1e21_V_per_m2": -1.38, "asymmetry": 0.19, "Vzz_axis": "at 88° to its shortest bond (to Si)", "isotope": "27Al", "quadrupole_coupling_size_MHz": 4.89, "highest_NQR_line_MHz": 1.46}, "Si1": {"Vzz_1e21_V_per_m2": 2.27, "asymmetry": 0.85}, "Si2": {"Vzz_1e21_V_per_m2": 2.5, "asymmetry": 0.43}}}, "structure": {"cell": {"a": 5.743, "b": 14.795, "c": 7.904}, "sites": [["Ca", "4a", 0, 0.1386, 0], ["Ca", "4a", 0, 0.352, 0.1853], ["Al", "4a", 0, 0.0701, 0.592], ["Al", "4a", 0, 0.2556, 0.5592], ["Al", "4a", 0, 0.4462, 0.5367], ["Si", "8b", 0.2155, 0.3119, 0.8295], ["Si", "8b", 0.2327, 0.0244, 0.3105]], "relaxed_in": "r²SCAN", "starting_structure": "a measured one from the Crystallography Open Database"}, "ground_state": {"method": "r²SCAN", "program": "dft", "energy_above_hull_meV_per_atom": 194, "magnetic_order": "none"}, "notes_on_the_results": {"notes": ["By Löwdin's projections, Al1's p orbital along the axis of Vzz holds 0.78 electrons, and the two across it 0.63 each on average; Al2's p orbital along the axis of Vzz holds 0.73 electrons, and the two across it 0.74 each on average; Al3's p orbital along the axis of Vzz holds 0.79 electrons, and the two across it 0.64 each on average. These counts move charge from anions to cations, so they compare only between sites with like neighbours, and to about 0.03 electron. In our tests an imbalance of under 0.2 electron followed the gradient poorly.", "At Ca1, Ca2, Si1 and Si2, a coarser mesh of k-points may change the gradient by up to a quarter, or by 0.04 × 10²¹ V/m² where it is small.", "Where the asymmetry is near 1, Vzz's sign and axis say little."]}, "run_times": {"this_property": ["r²SCAN single point with electric field gradients, 2 runs (18 atoms): 13 s (300 k-points) and 17 s (600 k-points) on 16 vCPUs (AMD EPYC).", "r²SCAN single point (18 atoms, 300 k-points): 16 s on 16 vCPUs (AMD EPYC).", "Together these used 12 vCPU-minutes."]}}